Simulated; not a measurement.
{"formula": "Cu2CdSiSe4", "space_group": "Pmn2_1", "property": "infrared spectrum", "method": {"name": "r²SCAN, from the harmonic vibrations at Γ and the Born charges", "program": "dft", "known_error": "In our tests of r²SCAN on 200 measured infrared and Raman lines of 41 crystals, half of the frequencies were within 1.6% and nine in ten within 7%, soft ones worst, but no intensity was compared with a measurement."}, "notes": ["By symmetry, the optical modes are 10A2, seen in Raman spectra alone; and 13A1 + 9B1 + 13B2, seen in both Raman and infrared spectra.", "The lines are at their harmonic, transverse frequencies. Stability away from Γ wasn't calculated. Only some are described one by one, mostly the strongest. Intensities are areas, averaged over directions and for a mole of the formula as it's written. A relative one has the largest as 100, and is null where symmetry forbids the line. Brackets give the direction of the field that is absorbed. Only the main shares of the kinetic energy are given. A line with no motion named may still stretch bonds.", "The remaining notes are on the crystal's structure and ground state.", "r²SCAN puts Cu's and Ag's filled d levels too high, so such a compound's gap is typically 0.6 to 1.1 eV too narrow, and can close."], "caution": "Some of these results are doubtful; see the notes after them.", "structure": {"cell": {"a": 8.015, "b": 6.81, "c": 6.569}, "sites": [["Cu", "4b", 0.2522, 0.1757, 0], ["Cd", "2a", 0, 0.6513, 0.0053], ["Si", "2a", 0, 0.3217, 0.5074], ["Se", "2a", 0, 0.2924, 0.1577], ["Se", "2a", 0, 0.6473, 0.6004], ["Se", "4b", 0.2277, 0.1571, 0.635]], "relaxed_in": "r²SCAN", "starting_structure": "a calculated one from the Materials Project"}, "values": {"infrared_active_lines": 35, "strongest_line_cm-1": 384, "its_intensity_km_per_mol": 342, "total_intensity_km_per_mol": 1370, "highest_polar_longitudinal_frequency_cm-1": 423, "lines": [{"frequency_cm-1": 41, "symmetry": "A2", "relative_intensity": null, "raman_active": true, "kinetic_energy": "Cd 57%, Se 36%"}, {"frequency_cm-1": 130, "symmetry": "B2 (∥ b)", "relative_intensity": 16, "raman_active": true, "kinetic_energy": "Se 49%, Cu 34%"}, {"frequency_cm-1": 139, "symmetry": "B1 (∥ a)", "relative_intensity": 25, "raman_active": true, "kinetic_energy": "Cu 35%, Se 33%, Cd 28%"}, {"frequency_cm-1": 153, "symmetry": "A1 (∥ c)", "relative_intensity": 14, "raman_active": true, "kinetic_energy": "Se 44%, Cu 43%", "motion": "stretches Cu–Se"}, {"frequency_cm-1": 193, "symmetry": "A1 (∥ c)", "relative_intensity": 15, "raman_active": true, "kinetic_energy": "Se 77%"}, {"frequency_cm-1": 194, "symmetry": "B2 (∥ b)", "relative_intensity": 9, "raman_active": true, "kinetic_energy": "Se 79%, Cd 18%"}, {"frequency_cm-1": 384, "symmetry": "A1 (∥ c)", "relative_intensity": 100, "raman_active": true, "kinetic_energy": "Si 83%, Se 17%", "motion": "stretches Si–Se"}, {"frequency_cm-1": 384, "symmetry": "B1 (∥ a)", "relative_intensity": 95, "raman_active": true, "kinetic_energy": "Si 83%, Se 17%", "motion": "stretches Si–Se"}, {"frequency_cm-1": 402, "symmetry": "B2 (∥ b)", "relative_intensity": 9, "raman_active": true, "kinetic_energy": "Si 85%", "motion": "stretches Si–Se"}, {"frequency_cm-1": 412, "symmetry": "B2 (∥ b)", "relative_intensity": 74, "raman_active": true, "kinetic_energy": "Si 84%, Se 16%", "motion": "stretches Si–Se"}], "all_absorbing_lines_cm-1": [47, 49, 58, 62, 64, 71, 86, 89, 98, 99, 125, 130, 139, 144, 153, 159, 164, 167, 170, 175, 183, 188, 190, 191, 193, 194, 200, 205, 215, 216, 384, 384, 397, 402, 412], "their_relative_intensities": [1, 0, 0, 1, 0, 0, 2, 0, 1, 1, 0, 16, 25, 0, 14, 0, 7, 2, 2, 6, 5, 0, 2, 5, 15, 9, 0, 3, 0, 3, 100, 95, 3, 9, 74]}, "ground_state": {"method": "r²SCAN", "program": "dft", "energy_above_hull_meV_per_atom": 0, "magnetic_order": "none"}, "notes_on_the_results": {"notes": ["The second strongest line, at 384 cm⁻¹, is 95% as strong as the strongest, so a small error could make them change places.", "The Born charges, as means over directions and each element's atoms, are 0.87 for Cu, 2.33 for Cd, 2.57 for Si and −1.66 for Se."]}, "run_times": {"this_property": ["r²SCAN DFPT Γ-point phonons, permittivity and Born charges with their ground state (16 atoms, 120 k-points, 2,352-point k-mesh for the field's response in a reduced basis): 17 min on 32 vCPUs (AMD EPYC)."]}}